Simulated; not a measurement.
{"formula": "La5Co6", "space_group": "Cmmm", "property": "orbital make-up of the electronic states", "method": {"name": "r²SCAN, with Löwdin's projections of the states", "program": "our DFT code", "known_error": "In our tests on 61 crystals, our DFT code and VASP agreed within 0.05 eV on a centre and 1 point on a share nine times in ten, but another choice of orbitals often changes a share by 10 to 60% of itself, and typically moves a centre by 0.1 eV, or by 0.3 for an early metal's d and 0.7 for a metal's p."}, "notes": ["Our DFT code projects the states on free atoms' orbitals, made orthogonal by Löwdin's method, and our own script averages over energy, so counts and shares are approximate.", "A shell's centre is the mean energy of the middle 80% of its filled states, over all its element's atoms, and its marks are the means around their 10% and 90% points. Its count includes its share of the bonds, so a formally empty shell has one too.", "Energies are from the Fermi level, and states are counted down to −12 eV, or −17 for La 5d. A shell may have gaps between its marks, so its centre is a mean and needn't be a level. Weight in a distant band can pull a mark far out, and the centre too.", "Densities of states are of both spins, and are converged to about 5%, except beside narrow peaks and in dips. Those at the Fermi level are averaged over about 0.1 eV, so beside a steep edge they take in its tail.", "The rest of the states lies in shells that aren't named, such as most elements' outer s, or in no orbital, as between the atoms. Most metals' empty p shells aren't projected on, so their neighbours' counts and shares take in part of that weight.", "The d shell of La is wide enough to take in part of the neighbours' states, so its weight in the filled states and at the Fermi level can be too high.", "The f shell of La is empty in the free atom, so its count is mixed in from other states, and its weight in the filled states and at the Fermi level depends much on the projection.", "The remaining notes are on the crystal's structure and ground state.", "r²SCAN puts the magnetic metals Cr, Fe and Co too low in energy beside many of their compounds, so one that has been made can seem unstable, most of all where that element is among its competing phases.", "r²SCAN can give a metal moments that are too large, or that the real one lacks, and can choose the wrong order."], "caution": "The crystal's structure or ground state is in some doubt; see the notes after the results.", "values": {"filled_shells": {"La 5d": {"electrons_per_atom": 2.3, "centre_eV": -1.74, "lower_mark_eV": -3.7, "upper_mark_eV": -0.4}, "La 4f": {"electrons_per_atom": 0.2, "centre_eV": -1.35, "lower_mark_eV": -3.0, "upper_mark_eV": -0.3}, "Co 3d": {"electrons_per_atom": 7.8, "centre_eV": -2.12, "lower_mark_eV": -3.6, "upper_mark_eV": -0.7}}, "states_at_the_fermi_level_per_eV_per_atom": 0.41, "mean_states_per_eV_per_atom_in_ranges_from_the_fermi_level": {"−1.5 to 0 eV": 1.28, "−0.3 to 0 eV": 0.8, "0 to 0.3 eV": 0.48, "0 to 1.5 eV": 1.18}, "shares_at_the_fermi_level_percent": {"La 5d": 39, "Co 3d": 38, "La 4f": 4, "the rest": 19}, "states_at_the_fermi_level_per_eV_per_atom_of_its_element": {"La 5d": 0.35, "La 4f": 0.033, "Co 3d": 0.28}}, "structure": {"cell": {"a": 3.956, "b": 31.01, "c": 4.186}, "sites": [["La", "2a", 0, 0, 0], ["La", "4i", 0, 0.3914, 0], ["La", "4j", 0, 0.1973, 0.5], ["Co", "4i", 0, 0.2674, 0], ["Co", "4j", 0, 0.0742, 0.5], ["Co", "4j", 0, 0.4619, 0.5]], "relaxed_in": "r²SCAN", "starting_structure": "a calculated one from the Alexandria database"}, "ground_state": {"method": "r²SCAN", "program": "our DFT code", "energy_above_hull_meV_per_atom": 100, "magnetic_order": "antiferromagnetic"}, "notes_on_the_results": {"notes": ["Within 1.5 eV of the Fermi level the density of states, per eV and atom and averaged over about 0.1 eV, is highest (2.26) at the lower end of that range. Within 1.5 eV of the Fermi level it is lowest (0.37) at +0.05 eV.", "The remaining notes are on the crystal's structure and ground state.", "In its magnetic order, a distortion shifts atoms by up to 0.02 Å, which is averaged out in the structure that is given."]}, "run_times": {"this_property": ["Our DFT code, r²SCAN single point with density of states (22 atoms, 405 k-points, 2,312-point k-mesh for the density of states, spin-polarised): 23 min on 16 vCPUs (AMD EPYC)."]}}